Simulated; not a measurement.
{"formula": "FeCm4OS6", "space_group": "P6_3mc", "property": "magnetic ordering temperature, exchange couplings and magnons", "method": {"name": "r²SCAN fit to collinear orders' energies, with a classical Monte Carlo", "program": "The DFT code and UppASD 6.0.2", "known_error": "On insulators in our tests, it came within a quarter of the measured ordering temperature for 8 of 17, and was mostly too high."}, "notes": ["These values belong to the calculated collinear order, which may well not be the real one, and another order would have others.", "The couplings are from the energies of collinear orders, with the relaxed crystal held. 43 runs were made, in cells of up to 48 atoms. The k-meshes have 24 to 80 points. The order's distortion, which is averaged out of the structure, is left out of these runs too. It lowers the calculated order, so the model can understate that order's stability and its ordering temperature.", "The Curie–Weiss temperature is much rougher than an ordering temperature, and can have the wrong sign where couplings compete.", "For Cr, Mn, Fe and Ni, r²SCAN's couplings are about 1.2 to 2.2 times too strong (judging by Alaei et al., arXiv:2504.15764). Classical spins order too low, which partly hides that in the temperature.", "An element's sites are numbered as they come in the structure.", "The remaining notes are on the crystal's structure and ground state.", "Nearly all the compounds of Cm from which the hull is built are copies of like elements' compounds, so a missing competing phase is likelier than usual.", "r²SCAN can choose the wrong magnetic order, or give one to a crystal that really has none."], "caution": "Some of these results are doubtful; see the notes after them.", "values": {"curie_temperature_K": null}, "structure": {"cell": {"a": 9.222, "c": 6.637}, "sites": [["Fe", "2a", 0, 0, 0], ["Cm", "2b", "1/3", "2/3", 0.2019], ["Cm", "6c", 0.1974, 0.8026, 0.6727], ["O", "2b", "1/3", "2/3", 0.5488], ["S", "6c", 0.1227, 0.8773, 0.2768], ["S", "6c", 0.4683, 0.5317, 0.9512]], "relaxed_in": "r²SCAN", "starting_structure": "a guess, made by putting other elements into another crystal's structure, with its cell estimated from like compounds, by learned potentials and a fit to DFT's volumes"}, "ground_state": {"method": "r²SCAN", "program": "dft", "energy_above_hull_meV_per_atom": 40, "magnetic_order": "ferrimagnetic"}, "notes_on_the_results": {"notes": ["The fit is too poor for any of the figures below to be given as a value. Such a misfit comes from couplings of more than two spins, from orbitals that are filled differently in different orders, or from longer couplings than could be fitted.", "They are fitted to E = −Σ J e·e over pairs of unit vectors, so a positive J favours parallel spins. There are 7 couplings, out to 4.6 Å, which take in those of longer bonds. Of the couplings, 3 are too small to tell from none, and taken as none. The fit misses the energies by 7.5 meV per spin, where those energies span 55 meV per spin. The spins are Fe 4.0, Cm1 7.0 and Cm2 7.0 μB, by the orders' net moments. Spin–orbit coupling is left out, and the functional describes the f moments of Cm badly, so what follows may be far from the truth.", "The chief couplings in meV, each with the first atom's number of such neighbours and how their spins lie: Fe–Fe +19.9 (2 at 3.32 Å, parallel); Fe–Cm2 −11.9 (3 at 3.35 Å, 83% opposed), −6.5 (3 at 3.83 Å, 83% opposed); Cm2–Cm2 −27.3 (2 at 3.76 Å, 33% opposed).", "All of one atom's couplings add up to: Fe +76.6, Cm1 0.00, Cm2 −5.93 meV. In such a sum each counts as positive where it favours this order. In the model, parallel spins lie 29 meV per spin above this order, with the structure held.", "Cooled in UppASD, the model ends in a spiral or canted state, 17 meV per spin below this order. That gain is 74.7% of the cooled state's energy. In that state the Cm2–Cm2 pairs at 3.76 Å that are parallel in this order have a mean cosine of −0.50, and the Cm2–Cm2 pairs at 3.76 Å that are opposed in this order have a mean cosine of −0.50.", "In a classical Monte Carlo (UppASD) the cooled state orders at 102 K, against 255 K in mean field. That state isn't the collinear order that was calculated. The Curie–Weiss temperature is −191 K for these classical spins. In a ferrimagnet the Curie–Weiss temperature describes only the susceptibility far above the transition, and says little about the transition itself.", "With the same couplings, quantum spins that all had one S would have mean-field and Curie–Weiss temperatures (S + 1)/S times as large as these classical ones. But the model's moments differ in size, and if the real spins do too, no such factor holds.", "The remaining notes are on the crystal's structure and ground state.", "In its magnetic order, a distortion strains the crystal by up to 0.7% and shifts atoms by up to 0.08 Å, which is averaged out in the structure that is given.", "Without a U, the gap in r²SCAN of a compound with moments on an open d shell can be several times too narrow."]}, "run_times": {"this_property": ["r²SCAN single point, 39 runs (spin-polarised): from 58 s (24 atoms, 80 k-points) to 16 min (48 atoms, 48 k-points) on 16 vCPUs, summing to 3.4 h.", "r²SCAN single point, 4 runs (48 atoms, spin-polarised): from 21 min to 28 min (both of those: 24 k-points) on 32 vCPUs (Intel Xeon), summing to 95 min.", "UppASD, classical Heisenberg Monte Carlo temperature scan with the model's ground state (10 spins and 20 couplings per cell, supercells of some thousands of spins): 38 s on 16 vCPUs (Intel Xeon).", "Together these used 104 vCPU-hours."]}}